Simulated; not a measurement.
{"series": "The residual resistivity of HfN (rock salt) with defects, about 3 for each 100 of all the crystal's sites", "what_changes": "the defect", "about": "These values are gathered from the members' own records, and the series may have further members that aren't given here. A pair of members is compared in the methods that have both. The methods disagree on it if two put it in opposite orders, each by more than any stated margin, and it's otherwise too close to tell if one is within that margin. Signs are counted likewise. A percentage is null where the mean size is within the margin. Agreement between methods doesn't show that they're right.", "quantities": [{"quantity": "the residual resistivity, in µΩ·cm", "methods_and_checks": ["The Kubo–Greenwood formula on plane-wave DFT in VASP, with our own extrapolation from an added scattering rate η to none, in three random supercells of about 200 sites, with their atoms at rest after relaxations by a learned potential and then PBEsol. The cells' scatter leaves a value unsure by several per cent or more, in all the methods alike, so close members' order is unsure. We didn't calculate whether a crystal would hold so much disorder. We compared about 680 of our results with about 3 defects for each 100 sites, in PBEsol, with the dilute limit by another method and program, which they needn't match exactly. In hosts with ample carriers, about 530 defects with no spin gave a median of 0.99 times that limit, with four fifths between 0.78 and 1.22 times, and all between 0.3 and 2.5. Another 70 weak scatterers, whose limit is under 5 µΩ·cm, gave 0.8 to 2.3 times, and 34 that were run with spin 0.2 to 1.9. In semimetals and other hosts with few carriers, 46 gave 0.1 to 3.3 times. That leaves out the cases that we call unresolved and ten whose guests lay in another place, and no larger amount was compared. The functionals share these errors, so their spread is no bound on them. This method narrowly passed its lab check on crystals. r²SCAN (or PBEsol, for three with moments) was off by a factor of 1.32 on average, where our limit for passing is 1.35, against the measured residual resistivities of 21 crystals with 2 to 26% of vacancies or solutes. It gave 0.6 to 1.3 times the measured value, but 3.5 times for one nitride whose perfect crystal is unstable. It put in the right order all ten pairs that differ only in amount, and whose measured values differ by over 20%. None had interstitials or exchanged atoms, and none was of NiAl, TiN, Ru, Mo, Rh or Ir."], "members": [{"member": "Al on sites of Hf", "r²SCAN": 12.0, "PBEsol": 11.4, "LDA": 11.3}, {"member": "B on sites of N", "r²SCAN": 4.7, "PBEsol": 4.8, "LDA": 4.8}, {"member": "C on sites of N", "note": "Spin–orbit coupling, which these values lack, could matter for so weak a scatterer, as the cells have 5d atoms. We haven't sized it here, but in our other runs it raised some such defects' resistivities in other hosts by half or more.", "r²SCAN": 2.0, "PBEsol": 1.9, "LDA": 1.9}, {"member": "Cl on sites of N", "r²SCAN": 16.6, "PBEsol": 15.2, "LDA": 15.2}, {"member": "Cu on sites of Hf", "note": "In PBEsol and LDA the cells differ so much that the value is over 15% unsure.", "r²SCAN": 15.1, "PBEsol": 14.6, "LDA": 14.6}, {"member": "F on sites of N", "r²SCAN": 29.1, "PBEsol": 28.7, "LDA": 28.2}, {"member": "H on sites of N", "r²SCAN": 29.1, "PBEsol": 29.1, "LDA": 29.0}, {"member": "Mo on sites of Hf", "r²SCAN": 27.4, "PBEsol": 26.1, "LDA": 26.0}, {"member": "O on sites of N", "note": "In LDA a higher range of η moves the value by over 20%.", "r²SCAN": 9.1, "PBEsol": 8.5, "LDA": 8.4}, {"member": "Ru on sites of Hf", "note": "In r²SCAN, PBEsol and LDA the cells differ so much that the value is over 15% unsure. In the relaxation up to 4 of a cell's atoms on sites moved by over 0.6 Å, so many of its defects may have changed their form, and the name says only how they began.", "r²SCAN": 38.2, "PBEsol": 38.6, "LDA": 38.6}, {"member": "S on sites of N", "r²SCAN": 9.4, "PBEsol": 8.8, "LDA": 8.8}, {"member": "Si on sites of Hf", "r²SCAN": 29.7, "PBEsol": 27.9, "LDA": 27.8}, {"member": "Ta on sites of Hf", "note": "In r²SCAN, PBEsol and LDA a higher range of η moves the value by over 20%.", "r²SCAN": 7.5, "PBEsol": 6.6, "LDA": 6.5}, {"member": "Ti on sites of Hf", "note": "In r²SCAN, PBEsol and LDA a higher range of η moves the value by over 20%.", "r²SCAN": 3.1, "PBEsol": 2.9, "LDA": 2.9}, {"member": "W on sites of Hf", "r²SCAN": 23.0, "PBEsol": 21.2, "LDA": 21.0}, {"member": "vacancies on sites of Hf", "r²SCAN": 15.5, "PBEsol": 15.2, "LDA": 15.3}, {"member": "vacancies on sites of N", "r²SCAN": 30.4, "PBEsol": 29.7, "LDA": 29.7}], "agreement": {"margin": 2.0, "all methods": {"on_each_member's_sign": {"agree": 16, "disagree": 0, "too_close_to_tell": 1}, "on_each_pair's_order": {"agree": 118, "disagree": 0, "too_close_to_tell": 18}}, "PBEsol against r²SCAN": {"on_each_member's_sign": {"agree": 16, "disagree": 0, "too_close_to_tell": 1}, "on_each_pair's_order": {"agree": 118, "disagree": 0, "too_close_to_tell": 18}, "mean_difference": -0.629, "mean_absolute_difference_as_percent_of_the_mean_size": 3.9, "mean_absolute_difference_in_changes_between_members_as_percent_of_their_mean_size": 5.6}, "LDA against r²SCAN": {"on_each_member's_sign": {"agree": 16, "disagree": 0, "too_close_to_tell": 1}, "on_each_pair's_order": {"agree": 118, "disagree": 0, "too_close_to_tell": 18}, "mean_difference": -0.7, "mean_absolute_difference_as_percent_of_the_mean_size": 4.3, "mean_absolute_difference_in_changes_between_members_as_percent_of_their_mean_size": 5.9}}}]}